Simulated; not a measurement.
{"formula": "HgIn4I2Cl2", "space_group": "C2/m", "property": "refractive index and optical absorption", "method": {"name": "r²SCAN+rVV10 by independent particles, moved to HSE06's gap, without excitons, local fields, phonons or spin–orbit coupling", "program": "dft", "known_error": "In our tests on 54 crystals with direct gaps over 1.2 eV, it missed the refractive index measured below the gap by 3% on average, while Abbe numbers were about a quarter too high, and absorption near the edge was often only half the measured."}, "notes": ["If p, d or f levels of Hg and I form a band edge, spin–orbit coupling mixes them, which can shrink the spread between polarisations.", "The onsets share the error of HSE06's gap. In our tests on 31 oxides and halides of Zn, Cd, Ga, In, Ge, Sn or Sb, HSE06's gap was nearly always narrower than the measured one, by 0.55 eV on average.", "Coordinates of k are in the reciprocal axes of the conventional cell."], "caution": "Some of these results are doubtful; see the notes after them.", "structure": {"cell": {"a": 20.671, "b": 4.631, "c": 6.397, "beta": 106.07}, "sites": [["Hg", "2a", 0, 0, 0], ["In", "4i", 0.2565, 0, 0.3045], ["In", "4i", 0.4525, 0, 0.2411], ["I", "4i", 0.1116, 0, 0.5326], ["Cl", "4i", 0.3211, 0, 0.9516]], "relaxed_in": "r²SCAN+rVV10", "starting_structure": "a calculated one from the Alexandria database"}, "values": {"refractive_index_at_long_wavelengths": 3.21, "electronic_permittivity": 10.3, "refractive_index_at_589_nm": 3.38, "refractive_index_at_589_nm_by_polarisation": {"perpendicular to the ab plane": 2.82, "along b": 3.93, "along a": 3.46}, "birefringence_at_long_wavelengths": 0.832, "birefringence_at_589_nm": 1.105, "abbe_number": null, "onset_of_direct_absorption_at_1_per_μm_eV": 0.92, "onset_above_band_gap_eV": 0.68, "onset_of_direct_absorption_at_10_per_μm_eV": 1.64, "direct_absorption_at_589_nm_per_μm": 33, "efficiency_of_an_ideal_solar_cell_0.5_μm_thick_by_direct_absorption_percent": 1.9}, "ground_state": {"method": "r²SCAN+rVV10", "program": "dft", "energy_above_hull_meV_per_atom": 43, "magnetic_order": "none"}, "notes_on_the_results": {"notes": ["Every transition is moved up by 0.15 eV, which makes the least direct gap 0.90 eV, as in HSE06. The band gap in HSE06 is 0.25 eV, and without phonons nothing is absorbed between the two.", "The transition across r²SCAN+rVV10's least direct gap, at the zone-boundary point k = (1, 0, −0.5), is allowed: its Kane energy 2|p|²/m is 2.76 eV, as a mean over polarisations.", "Some polarisation reaches 1 per μm at 0.90 eV, and at 1.76 eV all of them do, a spread of 0.85 eV. The first polarisation lies at 9° from c and the last at 30° from a, 86° apart.", "Up to 8 eV, the mean ε₂, smoothed by 0.1 eV, has a peak of 11 at 2.4 eV.", "Light of 589 nm lies above the direct gap, so the index there is the real part of a complex one, which we haven't tested and which can change fast with the wavelength. The mean index doesn't rise from 656 nm to 486, where it is 4.06 and 2.78, so it has no Abbe number.", "Sunlight (AM1.5G) offers 69.0 mA/cm² above the band gap of 0.25 eV, of which a film 500 nm thick on a mirror, with no reflection at its front, absorbs 50.5 by direct transitions. With only the radiative loss of a perfect absorber with that gap, a film's efficiency would be 1.9%. With so indirect a gap a real film also absorbs with a phonon's help, as silicon does, and could be far more efficient.", "Spin–orbit coupling, which is left out, narrows the least direct gap by 0.12 eV, and may move the onsets by as much. A solar cell's efficiency could be far from this one.", "The remaining notes are on the crystal's structure and ground state.", "In r²SCAN+rVV10, a gap as narrow as this crystal's is often half the real one, or less."]}, "run_times": {"this_property": ["HSE06 single point with band energies, 2 runs (9 atoms, 64 k-points): 16 s (bands at 5 k-points) and 17 s (bands at 7 k-points) on 16 vCPUs (AMD EPYC).", "r²SCAN+rVV10 single point with independent-particle optics (9 atoms, 120 k-points, 112 bands, k·p interpolation between the k-points): 1.8 min on 4 vCPUs (Intel Xeon).", "r²SCAN+rVV10 single point with independent-particle optics (9 atoms, 120 k-points, 1 k-point for the optics, 16 empty bands): 54 s on 4 vCPUs (Intel Xeon).", "Together these used 19 vCPU-minutes."]}}